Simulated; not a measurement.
{"what": "The passage of one Ru atom through monolayer 1T-SnS₂ with one S vacancy in the upper face.", "series": ["Metals through monolayer 1T-SnS₂ with one S vacancy in the upper face (the metal changes)", "Ru through openings in monolayer 1T-SnS₂ (the opening changes)", "Ru through sheets with one chalcogen vacancy in the upper face (the sheet changes)"], "method": "Plane-wave PAW DFT in our DFT code, with a smooth cutoff about 450 eV, Gaussian smearing of 0.01 eV, a dipole correction and a search for lower electronic states at each minimum and top. Structures, and every value that names no other method, are from r²SCAN+rVV10 on Γ alone, at its own lattice constant. The values of HSE06+rVV10, rev-vdW-DF2, RPBE are single points at those structures, and not their own minima or saddles. HSE06's rVV10 has our DFT code's own fitted damping. RPBE has no dispersion. Each value under energies includes the change that r²SCAN+rVV10 gave on a Γ-centred 3×3 k-mesh. The periodic cell is neutral, with one guest, and the sheet free-standing, with no substrate, metal film or field. Energies are static, with no zero-point or thermal terms, and with collinear spin and no spin–orbit coupling.", "search": "The learned potential PET-MAD-S 1.6 proposed the structures: it dropped the atom on up to ten spots of each face (or of one, where they're alike) and put it at 16 random places in the sheet, all within 2.7 Å of the defect's middle, and relaxed 15 ways through, of which 3 had their minima relaxed in DFT. The minima and tops given here were then relaxed in r²SCAN+rVV10, with every atom free and the cell fixed, the tops by a climbing elastic band. The atom was also dropped into the widest channel in r²SCAN+rVV10 itself. The path is the lowest over all those hops, which may be joined through copies by symmetry. Hops that looked far lower than the highest weren't climbed. No path was tried on which the atom stays behind in place of one of the sheet's, so a lower route may exist.", "lab_check": "The barriers are unchecked, as we found no measured one for a metal's passage through a known opening. Against related measurements, mostly on supported sheets or bulk crystals, r²SCAN+rVV10 missed two of our marks. Taking a top under the free atom's energy plus 0.3 eV as passable, it gave 4 of 5 reported outcomes (3 of them inferred with DFT's help), but not the only one that was blocked, Au at bilayer silica. For K on graphene it gave a binding 46% (0.46 eV) stronger, and a height just over 7% lower, than those on graphite, against marks of 25% and 7%. It met our marks on 6 bond lengths in graphene's holes (1.2% off on average; 4 are EXAFS fits of N-doped carbon powders) and on adatoms' sites and magnetism (5 of 6 right, but not Co's site).", "known_errors": "The search can miss a lower path or minimum. A second one, with other random starts and twice the effort, moved 5 of 58 random cases' barriers by over 0.1 eV: one down by 0.4 eV (53%), and four up by 8 to 14%. Another learned potential led DFT to a barrier over 0.1 eV lower in 2 of 27 (by 4 to 5%), and to such a deeper minimum in 1 of 28 (by 7% of its binding). Cells about twice as large moved 10 barriers by 0.05 eV on average (1.5% of their mean, but 45% of the smallest), and their binding energies by up to 7%, though the cases that depend most on the k-mesh weren't among them. In 4 cases VASP, on the same structures, differed by up to 0.02 eV in the barrier (at most 8%) and up to 0.13 eV in the binding energy (29% of that one).", "definitions": "A minimum counts if the guest has pulled none of the sheet's atoms from its place and lies within 3.5 Å of the defect's axis, or else only where no other was found. A landing is the lowest such one that an atom dropped from that side relaxed into, which can lie within the sheet, or at which the proposed paths stopped at over 2.0 Å from the middle on that side, if the way from there has the same top. A barrier is the path's top over that landing, so it leaves out the energy to get away again afterwards. The binding energy is the free atom's and the empty sheet's, less that of the deepest minimum that counts, which needn't lie on the path. A height is over the sheet's middle plane, as that lies about the atom. The solid metal is hcp Ru. An atom is out of its place if it has lost over half of its bonds or, except at a landing, if the guest has taken its site. Such exchanges weren't searched for, and can lie much deeper.", "empty_sheet": {"cell": "Sn16S31", "unstrained_lattice_constant_A": 3.655, "faces_are_alike": false, "widest_straight_channel_radius_to_the_nuclei_A": 1.97, "cell_moment_muB": {"r²SCAN+rVV10": 0.0, "HSE06+rVV10": 0.0, "rev-vdW-DF2": 0.0, "RPBE": 0.0}, "highest_filled_and_lowest_empty_level_from_the_upper_vacuum_eV": {"r²SCAN+rVV10": [-6.21, -5.1], "HSE06+rVV10": [-6.47, -4.92]}, "about": "This is the lowest form that was found from starts near the plain cut. One whose atoms have hopped to other sites could be lower.", "largest_move_as_the_opening_relaxed_A": 0.54}, "free_atom_moment_muB": {"r²SCAN+rVV10": 4.0, "HSE06+rVV10": 4.0, "rev-vdW-DF2": 4.0, "RPBE": 4.0}, "outcome": "On the way from below the atom meets a trap, out of which it has to climb about 2.6 eV in r²SCAN+rVV10, more than the barrier from that side.", "energies": {"barrier_from_above_eV": {"r²SCAN+rVV10": 1.73, "HSE06+rVV10": 1.76, "rev-vdW-DF2": 1.76, "RPBE": 2.02}, "barrier_from_below_eV": {"r²SCAN+rVV10": 1.71, "HSE06+rVV10": 1.42, "rev-vdW-DF2": 1.74, "RPBE": 1.75}, "binding_energy_eV": {"r²SCAN+rVV10": 6.36, "HSE06+rVV10": 5.97, "rev-vdW-DF2": 6.8, "RPBE": 5.64}, "top_over_the_free_atom_eV": {"r²SCAN+rVV10": -3.71, "HSE06+rVV10": -3.32, "rev-vdW-DF2": -4.41, "RPBE": -3.29}, "top_over_the_deepest_minimum_eV": {"r²SCAN+rVV10": 2.64, "HSE06+rVV10": 2.66, "rev-vdW-DF2": 2.38, "RPBE": 2.35}, "deepest_minimum_over_the_solid_metal_eV": {"r²SCAN+rVV10": 0.32}, "top_over_the_solid_metal_eV": {"r²SCAN+rVV10": 2.96}, "deepest_minimum_over_an_adatom_on_the_perfect_sheet_eV": {"r²SCAN+rVV10": -1.64, "HSE06+rVV10": -1.83, "rev-vdW-DF2": -1.22, "RPBE": -1.2}, "top_over_an_adatom_on_the_perfect_sheet_eV": {"r²SCAN+rVV10": 1.01, "HSE06+rVV10": 0.83, "rev-vdW-DF2": 1.17, "RPBE": 1.15}}, "rates": {"about": "log₁₀ of the passages a second of an atom at the upper landing, by Arrhenius's law with an assumed, and not calculated, attempt frequency of 10¹³ per second. It leaves out getting away on the far side, and the atom's leaving by easier ways.", "at_100_C": {"r²SCAN+rVV10": -10.4, "HSE06+rVV10": -10.8, "rev-vdW-DF2": -10.8, "RPBE": -14.3, "spread_in_decades": 3.9}, "at_400_C": {"r²SCAN+rVV10": 0.0, "HSE06+rVV10": -0.2, "rev-vdW-DF2": -0.2, "RPBE": -2.1, "spread_in_decades": 2.2}}, "landing_from_below": {"nearest_neighbours_A": {"S": [2.22, 2.22, 2.23], "Sn": [2.55]}, "guest_hirshfeld_moment_muB": 0.0, "guest_bader_charge_e": 0.41, "sheet_bonds_opened": ["S–Sn from 2.64 to 3.48 Å"], "largest_move_of_a_sheet_atom_A": 0.53, "cell_moment_muB": {"r²SCAN+rVV10": 0.0, "HSE06+rVV10": 0.0, "rev-vdW-DF2": 0.0, "RPBE": 0.0}, "highest_filled_and_lowest_empty_level_from_the_upper_vacuum_eV": {"r²SCAN+rVV10": [-5.96, -5.29], "HSE06+rVV10": [-6.12, -5.12]}}, "deepest_minimum": {"nearest_neighbours_A": {"S": [2.28, 2.39, 2.4], "Sn": [2.56, 2.56, 2.62]}, "guest_hirshfeld_moment_muB": 0.94, "guest_bader_charge_e": 0.21, "sheet_bonds_opened": ["S–Sn from 2.55 to 3.18 Å", "S–Sn from 2.44 to 3.05 Å"], "largest_move_of_a_sheet_atom_A": 0.69, "cell_moment_muB": {"r²SCAN+rVV10": 2.0, "HSE06+rVV10": 2.0, "rev-vdW-DF2": 2.0, "RPBE": 2.0}, "highest_filled_and_lowest_empty_level_from_the_upper_vacuum_eV": {"r²SCAN+rVV10": [-5.88, -5.23], "HSE06+rVV10": [-6.15, -5.01]}}, "top_of_the_path": {"nearest_neighbours_A": {"S": [2.21, 2.37], "Sn": [2.51, 2.52, 2.68]}, "guest_hirshfeld_moment_muB": 0.0, "guest_bader_charge_e": 0.01, "sheet_bonds_opened": ["S–Sn from 2.55 to 3.89 Å", "S–Sn from 2.57 to 3.35 Å", "S–Sn from 2.58 to 3.86 Å"], "largest_move_of_a_sheet_atom_A": 1.29, "cell_moment_muB": {"r²SCAN+rVV10": 0.0, "HSE06+rVV10": 0.0, "rev-vdW-DF2": 0.0, "RPBE": 0.0}, "highest_filled_and_lowest_empty_level_from_the_upper_vacuum_eV": {"r²SCAN+rVV10": [-5.79, -5.02], "HSE06+rVV10": [-6.07, -4.86]}, "energy_of_bending_the_sheet_alone_eV": 3.47}, "lower_minimum_with_an_atom_of_the_sheet_out_of_its_place": {"under_the_deepest_that_counts_eV": 0.43, "from_the_axis_A": 2.04, "nearest_neighbours_A": {"S": [2.3, 2.38, 2.41, 2.41, 2.44], "Sn": [2.69]}, "sheet_bonds_opened": ["S–Sn from 2.64 to 4.64 Å"]}, "structures": {"about": "Cartesian positions in Å, from r²SCAN+rVV10, of the guest and of 24 of the sheet's atoms about its way.", "cell": [[14.62, 0.0, 0.0], [-7.31, 12.662, 0.0], [0.0, 0.0, 17.0]], "empty": ["Sn -1.66 0.96 0.51", "S -1.89 -1.12 -1.50", "Sn -3.61 4.19 0.14", "S -1.78 3.39 1.67", "S -3.45 1.99 -1.14", "Sn -0.08 -2.30 -0.35", "S 1.70 -3.05 1.30", "S 0.00 -4.39 -1.63", "Sn 1.95 1.22 -0.35", "S 3.49 0.05 1.30", "S 1.73 -1.00 -1.58", "Sn -0.02 4.22 0.03", "S 1.86 3.09 1.40", "S 0.03 2.20 -1.50", "S -1.86 5.27 -1.41", "Sn 3.62 -2.09 -0.10", "Sn 5.52 1.06 -0.05", "S 5.47 -1.04 -1.51", "Sn 3.67 4.26 -0.01", "S 3.81 2.20 -1.63", "S 1.82 5.29 -1.45", "S -3.83 -0.15 1.67", "Sn -3.67 -2.10 0.03", "S -1.75 -3.16 1.40"], "landing_from_below": ["Ru -1.75 1.01 -1.85", "Sn -1.38 0.80 0.65", "S -2.05 -1.19 -1.76", "Sn -3.62 4.18 -0.01", "S -1.75 3.15 1.52", "S -3.67 2.12 -1.61", "Sn -0.07 -2.12 -0.05", "S 1.77 -3.14 1.47", "S -0.02 -4.21 -1.47", "Sn 1.81 1.12 -0.05", "S 3.60 0.03 1.47", "S 1.81 -1.05 -1.48", "Sn 0.03 4.26 0.02", "S 1.85 3.26 1.49", "S 0.00 2.37 -1.76", "S -1.81 5.30 -1.44", "Sn 3.61 -2.08 0.02", "Sn 5.49 1.07 0.01", "S 5.45 -1.04 -1.44", "Sn 3.67 4.24 -0.02", "S 3.64 2.12 -1.47", "S 1.84 5.31 -1.48", "S -3.60 -0.06 1.52", "Sn -3.68 -2.15 0.02", "S -1.90 -3.23 1.49"], "deepest_minimum": ["Ru 0.00 0.10 -0.90", "Sn -1.98 1.14 0.34", "S -1.79 -1.24 -1.76", "Sn -3.68 4.25 0.03", "S -1.82 3.27 1.57", "S -3.61 2.09 -1.34", "Sn 0.00 -2.26 0.23", "S 1.91 -3.18 1.52", "S 0.00 -4.20 -1.37", "Sn 1.98 1.14 0.33", "S 3.74 -0.07 1.54", "S 1.79 -1.24 -1.76", "Sn 0.00 4.22 -0.06", "S 1.82 3.27 1.57", "S -0.01 2.23 -1.70", "S -1.86 5.26 -1.48", "Sn 3.60 -2.08 -0.16", "Sn 5.52 1.06 0.01", "S 5.49 -1.00 -1.52", "Sn 3.68 4.25 0.03", "S 3.61 2.09 -1.34", "S 1.86 5.26 -1.48", "S -3.74 -0.07 1.54", "Sn -3.60 -2.08 -0.16", "S -1.92 -3.19 1.52"], "top_of_the_path": ["Ru 0.20 0.68 0.54", "Sn -2.25 1.18 0.23", "S -1.74 -0.94 -1.10", "Sn -3.73 4.34 0.08", "S -2.12 3.28 1.66", "S -3.77 2.19 -1.40", "Sn 0.08 -1.97 0.89", "S 2.24 -3.18 1.55", "S 0.02 -3.85 -1.03", "Sn 2.07 0.67 -1.14", "S 3.54 -0.01 0.89", "S 2.27 -1.40 -2.27", "Sn -0.02 4.14 0.33", "S 1.19 2.30 1.66", "S -0.11 2.15 -1.30", "S -1.77 5.23 -1.31", "Sn 3.76 -2.20 -0.38", "Sn 5.50 1.01 -0.33", "S 5.71 -1.13 -1.72", "Sn 3.79 4.36 -0.32", "S 3.76 2.25 -1.92", "S 1.82 5.28 -1.39", "S -3.89 0.05 1.68", "Sn -3.59 -2.06 0.20", "S -1.95 -3.21 1.86"]}, "run_times": ["relaxation with r²SCAN+rVV10 in our DFT code (3 atoms): 7 s on 8 vCPUs (AMD EPYC).", "starting structures, relaxed by the learned potential PET-MAD-S 1.6 (47 atoms): 28 s on 4 vCPUs (AMD EPYC).", "r²SCAN+rVV10 relaxations in our DFT code, with searches for lower electronic states, 31 runs (47 to 48 atoms): 24 to 512 s each on 16 vCPUs (AMD EPYC, Intel Xeon, Intel Xeon 6975P-C).", "a search for resting places and paths, by the learned potential PET-MAD-S 1.6 (48 atoms): 1,369 s on 8 vCPUs (AMD EPYC).", "r²SCAN+rVV10 climbing elastic band in our DFT code, with a search for lower electronic states at its top, 11 runs (48 atoms): 165 to 2,261 s each on 16 vCPUs (AMD EPYC, Intel Xeon).", "single points in our DFT code, with searches for lower electronic states, by r²SCAN+rVV10, rev-vdW-DF2, RPBE, 6 runs (1 to 48 atoms): 30 to 326 s each on 16 vCPUs (AMD EPYC, Intel Xeon).", "HSE06+rVV10 single point in our DFT code, started from r²SCAN+rVV10's, with searches for lower electronic states, 5 runs (1 to 48 atoms): 21 to 28 s each on one H200.", "HSE06+rVV10 single point in our DFT code, started from r²SCAN+rVV10's, with searches for lower electronic states (48 atoms): 30 s on one H100.", "single points in our DFT code, with searches for lower electronic states, by r²SCAN+rVV10 (47 atoms): 44 s on 16 vCPUs (AMD EPYC).", "r²SCAN+rVV10 relaxation of the solid metal in our DFT code (2 atoms): 10 s on 8 vCPUs (AMD EPYC)."]}